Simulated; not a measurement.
{"formula": "LaH2", "space_group": "Fm-3m", "property": "relaxed structure and ground state", "method": {"name": "vdW-DF2", "program": "VASP 6.6.1", "in_general": "The crystal is relaxed with density functional theory in VASP, a plane-wave PAW code, using vdW-DF2, a nonlocal van der Waals functional, with spin. DFT starts from a learned potential's guess (PET-MAD or PET-OMat) where that lies near the starting structure, and from the starting structure too where the guess goes far. A few collinear magnetic orders are tried wherever a moment survives, and the relaxation keeps the starting symmetry unless such an order lowers it. All this is at 0 K, for perfectly ordered crystals, without zero-point energy, spin–orbit coupling or a Hubbard U. VASP gives the energies, forces and stresses, and our own optimiser moves the atoms and the cell, with the stress corrected for the finite cutoff."}, "values": {"volume_Å3_per_atom": 16.04, "density_g_per_cm3": 4.86, "formation_energy_eV_per_atom": -0.706, "band_gap_eV": 0.0, "magnetic_order": "none"}, "structure": {"cell": {"a": 5.774}, "sites": [["La", "4a", 0, 0, 0], ["H", "8c", 0.25, 0.25, 0.25]], "relaxed_in": "vdW-DF2", "starting_structure": "a measured one from the Crystallography Open Database", "before_relaxation": {"space_group": "Fm-3m", "cell": {"a": 5.658}, "sites": [["La", "4a", 0, 0, 0], ["H", "8c", 0.25, 0.25, 0.25]]}}, "measured": ["Measured at an unlisted temperature: a = 5.658 Å (Zeitschrift für Physikalische Chemie (Frankfurt Am Main) 114, 45, 1979; COD 1538926). The relaxed volume is 6.3% larger."], "notes_on_the_results": {"notes": ["Relaxed LaH₂: space group Fm-3m, 3 atoms in the primitive cell, 16.04 Å³ per atom, 4.86 g/cm³", "Neighbours: La has 8 H at 2.50 Å [LaH₈ cube]. H has 4 La at 2.50 Å.", "Formation energy: −0.706 eV per atom, from double hcp La (space group P6_3/mmc) and H₂ molecules.", "Magnetism: no moments. No lower state came from starting with parallel spins. The first, coarse run had moments, which died in the relaxation.", "Band gap (vdW-DF2): none, so it is a metal. The density of states at the Fermi level, averaged over about 0.1 eV, is 0.37 per eV per atom."]}, "run_times": {"this_calculation": ["VASP, vdW-DF2 single point, 3 runs (3 atoms, light settings): from 15 s (8×8×8 k-mesh) to 29 s (8×8×8 k-mesh, spin-polarised) on 16 vCPUs, summing to 63 s.", "The learned potential PET-OMat, finite-difference Hessian to precondition DFT's relaxation, 3 runs (3 atoms): 8 to 13 s each on 4 vCPUs (AMD EPYC), summing to 31 s.", "VASP, vdW-DF2 relaxation, 3 runs (3 atoms, 3 steps): from 55 s (13×13×13 k-mesh) to 60 s (7×7×7 k-mesh, spin-polarised) on 16 vCPUs (AMD EPYC), summing to 2.9 min.", "VASP, vdW-DF2 single point with band energies (3 atoms, 1,024 k-points, bands at 96 k-points): 21 s on 16 vCPUs (Intel Xeon).", "Together these used 71 vCPU-minutes."]}}